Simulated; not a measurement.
{"step": "Ir(acac)* → Ir(CH3C(O)CHC(CH2)O)* + H*", "abbreviations": {"acac": "acetylacetonate, C5H7O2"}, "face": "IrSi(011)", "about": "Part of a network of reactions for the thermal atomic layer deposition of IrSi on itself. The slab was cut from the crystal at rev-vdW-DF2's lattice (a = 5.556, b = 3.295, c = 6.265 Å), and is 7.4 Å thick, with its lowest 50% of atoms held and Si outermost. In rev-vdW-DF2 it had the lowest surface energy, by only 1 to 3%, of 38 endings of 9 low-index faces that aren't polar, each in its smallest cell, at chemical potentials midway between those of the film's equilibria with its two neighbouring solids. In rev-vdW-DF2's tests of this slab with Cl, CO and an adatom, a finer k-mesh than the energies' moved an energy of adsorption by up to 0.03 eV (1.6%), and more held layers by 0.07 eV (4.1%), where the percentages are of those energies' mean size.", "method": "Plane-wave PAW DFT in our DFT code. rev-vdW-DF2 made the structures and vibrations, from starts that learned potentials proposed, and r²SCAN+rVV10, optB88-vdW and RPBE are single points on those structures. optB88-vdW is close kin to rev-vdW-DF2, so their agreement shows little, and RPBE has no dispersion, so it binds large fragments too weakly. A star marks what is adsorbed. Each fragment is alone in its cell on a clean face, where a film that grows is crowded and rough. Energies are electronic, with no zero-point energy unless they say so. The slab is Ir48Si48, with its lowest 48 atoms held, in a cell of 1.57 nm² by 25 Å, with a dipole correction. Its k-mesh is 2×2 shifted for structures and 2×2 shifted for energies, which are extrapolated from a Gaussian smearing of 0.2 eV. Each energy had a search for lower electronic states. rev-vdW-DF2's also tested for a magnet, and the other methods have spin only where it found one. Wavenumbers are with the slab held still, so by the reduced mass the stretch of a bond to one of its atoms is too low, by up to about half where that atom is much the lighter. Reactants and products are each at their lowest found, and apart, from runs that aren't among those timed here. Atoms count as bonded within 1.22 times the sum of their covalent radii plus 0.1 Å, and hollows of different stacking aren't told apart.", "search": "The learned potential PET-MAD began 18 scans and 40 guesses with the bonds half made, and refined the lowest, which it also tried at 24 other places. Another learned potential climbed from 32 copies of the lowest tops. DFT tried 4 of the lowest paths, and a lower one may exist. Moves between sites and conformers are taken to be faster than the step. One calculator jumped between all these structures, which is the likely cause of any warning on its trajectory's energy.", "known_errors": ["Against 15 barriers of small molecules on Ru, Rh, Ir and NiAl, derived from measurements (three are those of functionals that match molecular beams, one of them RPBE), the mean absolute error was 0.41 eV (46% of the mean size) in rev-vdW-DF2, 0.50 (55%) in r²SCAN+rVV10, 0.35 (39%) in optB88-vdW and 0.16 (18%) in RPBE. On average rev-vdW-DF2 put the 7 from the gas 0.56 eV (77%) too low, the 5 splittings on the surface 0.29 eV (31%) too low and the 3 recombinations 0.28 eV (22%) too high. In rev-vdW-DF2, 29 differences between them of over 0.2 eV (0.87 on average) were 58% off, and 86% had the right sign. So rev-vdW-DF2 missed our pass mark (0.2 eV and 25%, with differences under 50% off and 85% right in sign). RPBE met it. Trends between faces are barely tested. No measured case had a halogen, a precursor or a large ligand, or was on Mo or a silicide.", "In all 26 whole reactions that were checked against tabulated enthalpies (of metal halides, carbonyls and RuO₄), all four methods put the way from the gaseous precursor to the film too far uphill, by a mean 1.6 to 1.9 eV a molecule (47% to 57% of the mean size). Their spread doesn't show this error, and how it's shared among the steps is unknown.", "A random 162 steps were searched again on PET-MAD alone, about three times as hard and from another seed. In rev-vdW-DF2 its top was over 0.1 eV lower (about 14% of a typical barrier) in 24, and that much higher in 11. Only 10 of the lower ones were converged saddles that lead to the products, and those were at most 0.5 eV lower.", "As a test of the program alone, VASP made r²SCAN+rVV10 single points on the same structures for 1099 steps of smaller fragments without spin. Its barriers differed from our DFT code's by a mean 0.004 eV (0.6% of their mean size), and by at most 0.03."], "outcome": "The top is a saddle that was converged on DFT's forces, with a negative curvature along its mode. DFT relaxations from its two sides gave the structures before and after it. Those could stop at 0.05 eV/Å, so either may be a shelf and no true minimum.", "top_above_the_reactants_eV": {"rev-vdW-DF2": 0.68, "r²SCAN+rVV10": 0.72, "optB88-vdW": 0.72, "RPBE": 0.89, "range": "0.21 eV, 28% of their mean size (0.04 eV without RPBE)"}, "reaction_energy_eV": {"rev-vdW-DF2": -0.06, "r²SCAN+rVV10": -0.29, "optB88-vdW": 0.12, "RPBE": 0.12, "range": "0.41 eV, 278% of their mean size (0.41 eV without RPBE)", "signs": "differ"}, "rates": {"about": "By transition-state theory, at kT/h over the highest in free energy of the top and the two sides, with no tunnelling, diffusion or count of equivalent paths. Where two fragments meet, a constant is per site, and is to be multiplied by both coverages. The adsorbate's atoms vibrate harmonically on a rigid slab, with imaginary modes and those under 50 cm⁻¹ raised to that, which understates the entropy of what is loosely bound.", "°C": [200, 300, 400], "forward": {"rev-vdW-DF2_zero_point_change_to_the_top_eV": -0.15, "rev-vdW-DF2_prefactor_over_the_top_at_300_°C_per_s": "7.4e+11", "log10_rate_constant_per_s": {"rev-vdW-DF2": [6.3, 7.2, 8.0], "r²SCAN+rVV10": [5.8, 6.9, 7.7], "optB88-vdW": [5.8, 6.8, 7.6], "RPBE": [4.0, 5.4, 6.4], "range": [2.3, 1.8, 1.6], "range_without_RPBE": [0.5, 0.4, 0.4]}}, "backward": {"rev-vdW-DF2_zero_point_change_to_the_top_eV": -0.06, "rev-vdW-DF2_prefactor_over_the_top_at_300_°C_per_s": "1.7e+13", "log10_rate_constant_per_s": {"rev-vdW-DF2": [5.9, 7.2, 8.2], "r²SCAN+rVV10": [3.1, 4.9, 6.1], "optB88-vdW": [7.4, 8.5, 9.2], "RPBE": [5.6, 7.0, 8.0], "range": [4.3, 3.6, 3.1], "range_without_RPBE": [4.3, 3.6, 3.1]}}}, "in_rev-vdW-DF2": {"apart": {"Ir(acac)*": "Ir to 4 Ir and 2 Si; O to 1 Si", "Ir(CH3C(O)CHC(CH2)O)*": "Ir to 4 Ir and 2 Si; C to 1 Si (×2)", "H*": "H to 1 Ir"}, "along_the_path": {"before": {"eV_against_the_top_on_the_structures_mesh": -0.67, "parting_C2–H4_Å": 1.11, "bonded": "Ir to 4 Ir and 2 Si; O to 1 Si"}, "top": {"eV_against_the_top_on_the_structures_mesh": 0.0, "parting_C2–H4_Å": 1.66, "bonded": "Ir to 4 Ir and 2 Si; H to 1 Ir; O to 1 Si"}, "after": {"eV_against_the_top_on_the_structures_mesh": -0.29, "parting_C2–H4_Å": 2.53, "bonded": "Ir to 4 Ir and 2 Si; H to 1 Ir; O to 1 Si; C to 1 Si"}}, "at_the_top": {"bonds_to_the_slab_Å": {"Ir1–Si(s)": [2.26, 2.42], "Ir1–Ir(s)": [2.64, 2.77, 2.82, 2.84], "H4–Ir(s)": [1.72], "O7–Si(s)": [1.7]}, "own_bonds_Å": {"C2–C6": 1.39, "C6–O7": 1.36, "C6–C8": 1.43, "C8–C10": 1.4, "C10–C11": 1.5, "Ir1–O15": 2.02, "C10–O15": 1.3}, "bader_charge_e": -1.49, "bader_charges_e": {"Ir1": -0.49, "C2": -0.07, "C6": 0.58, "O7": -1.33, "C8": -0.06, "C10": 0.71, "C11": 0.0, "O15": -1.08}, "work_function_eV": {"clean": 4.95, "with_it": 4.69}, "d_band_centre_of_the_bonded_atoms_when_clean_eV": -2.1, "largest_move_of_a_slab_atom_Å": 0.43, "wavenumbers_cm-1": "378i 58 85 97 116 121 127 146 150 197 212 293 365 410 470 472 546 550 623 654 696 778 829 898 901 954 985 996 1008 1103 1176 1287 1338 1348 1358 1404 1424 1464 1533 2900 2983 3042 3051 3088 3146", "structure_Å": "Ir1 0.00 0.00 0.78; C2 5.37 -1.19 2.50; H3 6.10 -0.50 2.94; H4 5.39 -0.87 0.88; H5 5.68 -2.22 2.35; C6 4.02 -0.88 2.51; O7 3.19 -1.78 1.93; C8 3.55 0.43 2.84; H9 4.29 1.09 3.30; C10 2.25 0.93 2.69; C11 1.96 2.38 2.92; H12 1.07 2.48 3.56; H13 2.81 2.91 3.36; H14 1.72 2.85 1.95; O15 1.26 0.16 2.35; Si(s) 0.09 -0.06 -1.64; Ir(s) 0.79 -2.25 -0.73; Ir(s) 0.29 2.30 -0.87; Ir(s) 2.35 0.34 -0.64; Ir(s) -1.82 -1.27 -0.65; Si(s) -1.84 1.23 0.35; Ir(s) 4.97 -0.70 -0.78; Si(s) 3.05 -1.88 0.24"}}, "run_times": ["a search for a fragment's poses with the learned potential PET-MAD (111 atoms): 1,038 s on 16 vCPUs (AMD EPYC).", "a search for a step's saddles with the learned potential PET-MAD (111 atoms): 1,250 s on 16 vCPUs (Intel Xeon).", "rev-vdW-DF2 search for a saddle and its ends in our DFT code, with the learned potential PET-MAD choosing the steps, 2 runs (111 atoms): 1,121 to 3,725 s each on 16 vCPUs (Intel Xeon).", "rev-vdW-DF2 relaxation of a slab in our DFT code (96 atoms): 55 s on 16 vCPUs (AMD EPYC).", "rev-vdW-DF2 single point on a slab in our DFT code, with a search for lower electronic states, 3 runs (96 to 111 atoms): 29 to 557 s each on 16 vCPUs (AMD EPYC).", "r²SCAN+rVV10 single point on a slab in our DFT code, with a search for lower electronic states, 2 runs (96 to 111 atoms): 116 to 288 s each on 16 vCPUs (AMD EPYC, Intel Xeon).", "optB88-vdW single point on a slab in our DFT code, with a search for lower electronic states, 2 runs (96 to 111 atoms): 31 to 154 s each on 16 vCPUs (AMD EPYC, Intel Xeon).", "RPBE single point on a slab in our DFT code, with a search for lower electronic states, 2 runs (96 to 111 atoms): 21 to 30 s each on 16 vCPUs (AMD EPYC).", "searches for saddles and their ends with a learned potential, and not DFT (111 atoms): 27 s on one shared H100.", "rev-vdW-DF2 force constants of an adsorbate by finite differences in our DFT code, 3 runs (111 atoms): 609 to 699 s each on 16 vCPUs (AMD EPYC)."]}